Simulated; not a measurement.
{"formula": "Ni5Zn2Al", "space_group": "I4/mmm", "property": "relaxed structure and formation energy", "method": {"name": "r²SCAN", "program": "dft", "known_error": "On alloys and other crystals with few anions or none in our tests, it missed measured formation enthalpies by 0.05 eV per atom and volumes by 1.5% on average. Its competing phases and elements may have used one too. Put on one zero, their energies agreed within 0.13 meV per atom in nine of ten, but about one magnetic run in fifty ended in another state."}, "notes": ["A learned potential took the relaxation's first steps, and DFT finished it. No distortion of lower symmetry was looked for, except any that an order of spins or orbitals brings, so the crystal may be unstable against one.", "The hull is built from a list of measured and predicted phases of these elements, in the same method. Most of those were relaxed by a learned potential and then loosely by DFT, which in a few left the potential's cell as it was.", "In our tests the cohesive energies of 22 transition metals missed by 0.4 eV per atom on average, and a compound carries its elements' errors in proportion.", "The states at the Fermi level are averaged over about 0.1 eV.", "A label such as Ni1 counts that element's sites, in the structure's order.", "The formation energy is relative to ferromagnetic fcc Ni, hcp Zn and fcc Al.", "Our list of phases has no other structure of this formula, so none was compared."], "structure": {"cell": {"a": 3.738, "c": 12.897}, "sites": [["Ni", "2a", 0, 0, 0], ["Ni", "8g", 0, 0.5, 0.1234], ["Zn", "4e", 0, 0, 0.2491], ["Al", "2b", 0, 0, 0.5]], "relaxed_in": "r²SCAN", "before_relaxation": {"source": "a calculated one from the Alexandria database", "space_group": "I4/mmm", "cell": {"a": 3.773, "c": 13.169}, "sites": [["Ni", "2a", 0, 0, 0], ["Ni", "8g", 0, 0.5, 0.1229], ["Zn", "4e", 0, 0, 0.2492], ["Al", "2b", 0, 0, 0.5]]}}, "values": {"formation_energy_eV_per_atom": -0.309, "energy_above_hull_meV_per_atom": 30, "cohesive_energy_eV_per_atom": 4.03, "band_gap_eV": 0.0, "states_at_fermi_level_per_eV_per_atom": 0.54, "unenhanced_sommerfeld_coefficient_mJ_per_K2_per_mol_of_atoms": 1.26, "density_g_per_cm3": 8.31, "volume_Å3_per_atom": 11.26, "magnetic_order": "none", "dimensions_of_bonding": 3, "is_polar": false, "nearest_neighbours_Å": {"Ni–Al": 2.46, "Ni–Ni": 2.46, "Ni–Zn": 2.47}, "neighbours": {"Ni1": "8 Ni at 2.46 Å and 4 Al at 2.64 Å [cuboctahedron]", "Ni2": "6 Ni (2 at 2.46 and 4 at 2.64 Å), 2 Al at 2.46 Å and 4 Zn (2 at 2.47 and 2 at 2.49 Å) [cuboctahedron]", "Zn": "8 Ni (4 at 2.47 and 4 at 2.49 Å) and 4 Zn at 2.64 Å [cuboctahedron]", "Al": "12 Ni (8 at 2.46 and 4 at 2.64 Å) [cuboctahedron]"}, "shortest_distances_of_other_pairs_Å": {"Zn–Al": 3.24, "Al–Al": 3.74}, "lowest_mixture_of_other_formulas": [{"formula": "Ni3Al", "space_group": "Pm-3m", "share_of_atoms": 0.5, "formation_energy_eV_per_atom": -0.424, "structure_is_from": "the Materials Project"}, {"formula": "NiZn", "space_group": "P4/mmm", "share_of_atoms": 0.5, "formation_energy_eV_per_atom": -0.254, "structure_is_from": "the Materials Project"}], "energy_above_that_mixture_meV_per_atom": 30}, "notes_on_the_results": {"notes": ["The relaxed crystal is itself among the listed phases, one from Alexandria.", "No lower state came from starting with parallel or opposed spins. The first, coarse run had moments, which died in the relaxation."]}, "run_times": {"relaxation_and_ground_state": ["The learned potential PET-OMat, first guess at the structure, which DFT may not use (8 atoms): 10 s on 4 vCPUs (AMD EPYC).", "r²SCAN single point, 9 runs: from 8 s (8 atoms, 400 k-points, light settings) to 34 s (16 atoms, 196 k-points, spin-polarised, light settings) on 4 vCPUs (AMD EPYC), summing to 2.1 min.", "r²SCAN single point, 2 runs (16 atoms, spin-polarised, light settings): 19 s (200 k-points) and 21 s (288 k-points) on 16 vCPUs (AMD EPYC).", "r²SCAN relaxation, 3 runs (8 atoms): from 9 s (1,125 k-points, 5 steps) to 16 s (400 k-points, spin-polarised, 9 steps) on 16 vCPUs (AMD EPYC), summing to 41 s.", "r²SCAN single point with band energies (8 atoms, 512 k-points, bands at 223 k-points): 21 s on 4 vCPUs (AMD EPYC).", "Together these used 32 vCPU-minutes."]}}